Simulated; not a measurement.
{"material": "ZrSeS on GeSe", "family": "stacked monolayers of unlike semiconductors", "design": {"first": "GeSe", "second": "ZrSeS"}, "what": "The band offsets of one monolayer on another. The barrier for an electron is the second sheet's conduction edge less the first's, and for a hole the first's valence edge less the second's. Where a sheet's two faces are of different elements, the one named last faces the other sheet. A polar sheet's free structure may be given either way up. No sheet's stability was tested. Structures are Cartesian, in Å.", "method": "Each free sheet is relaxed in r²SCAN+rVV10 within its structure type, after a rough relaxation in PBEsol. Its band edges against the vacuum are HSE06's, with r²SCAN's shift by spin–orbit coupling. A slightly strained common cell, relaxed in r²SCAN+rVV10, adds the dipole that joining makes. It stands for a twisted or incommensurate stack, on which the spacing and binding depend. The sheets' mixing of states and screening of each other are left out, as are excitons, and an alloy is one ordered cell. All is in VASP, without spin polarisation.", "check_against_measurements": {"summary": "No barrier for electrons was scored against a measurement in this family. Five between dichalcogenides of Mo, W or Pt were missed by 0.07 eV on average (Baranowski 2017, Li 2021, Catanzaro 2023, Zhao 2024, Zhang 2025). The one that was found for another sheet, from MoS₂ into BN, is converted from two measurements for holes that disagree (Xing 2020, Huberich 2026), and the calculation is 1.3 eV under their mean. The barrier for holes failed its check, mostly through doubtful measurements that it missed by up to 2.8 eV, as from WSe₂ into SnS₂ (Zribi 2019). It was 0.4 to 0.5 eV too small into BN from three dichalcogenides (Ulstrup 2019, Sushko 2020, Magorrian 2022), and 0.4 too large from MoSe₂ into PbI₂ (Xiao 2020). From WS₂ into GaS it is 0.97 eV, against 0.58 for stoichiometric GaS and 0.92 for a sulphur-poor film (Lu 2021). The least change below is a guess from those misses. No binding energy was checked.", "properties": {"barrier for electrons": {"bar": "unchecked", "least_change_taken_as_resolved": "0.6 eV"}}, "failed": {"barrier for holes": "an error in a change of 1.12 eV, against a bar of 0.35 and 1.07 for predicting no change, mostly through three doubtful measurements among nine"}}, "caution": "Some of these results are doubtful; see the notes after them.", "first": {"name": "GeSe", "formula": "GeSe", "structure_type": "puckered, like black phosphorus", "edges_against_the_facing_vacuum_eV": {"r2SCAN": {"valence": -4.908, "conduction": -3.314}, "HSE06": {"valence": -5.065, "conduction": -3.193}, "HSE06_with_spin_orbit_shift": {"valence": -5.048, "conduction": -3.229}}, "edges_in_this_cell's_zone": ["0.55 Å⁻¹ from Γ", "0.65 Å⁻¹ from Γ"], "gap_eV": 1.819, "least_direct_gap_eV": 2.076, "vacuum_rise_from_far_to_facing_side_eV": -0.0, "before_relaxing": {"symbols": ["Ge", "Se", "Ge", "Se"], "cell": [[3.96, 0.0, 0.0], [0.0, 4.368, 0.0], [0.0, 0.0, 16.544]], "positions": [[0.0, 0.17472, 9.544], [1.98, 2.00928, 9.544], [1.98, 2.35872, 7.0], [0.0, -0.17472, 7.0]]}, "relaxed": {"symbols": ["Ge", "Se", "Ge", "Se"], "cell": [[3.786147, 0.0, 0.0], [0.0, 4.580577, 0.0], [0.0, 0.0, 16.58345]], "positions": [[0.0, 0.279277, 9.58345], [1.893074, 2.011011, 9.462981], [1.893074, 2.569566, 7.0], [0.0, 4.3013, 7.120468]]}}, "second": {"name": "ZrSeS", "formula": "ZrSeS", "structure_type": "octahedra, like CdI₂", "edges_against_the_facing_vacuum_eV": {"r2SCAN": {"valence": -6.17, "conduction": -5.092}, "HSE06": {"valence": -6.421, "conduction": -4.932}, "HSE06_with_spin_orbit_shift": {"valence": -6.305, "conduction": -4.929}}, "edges_in_this_cell's_zone": ["Γ", "M"], "gap_eV": 1.376, "least_direct_gap_eV": 1.981, "vacuum_rise_from_far_to_facing_side_eV": -0.084, "before_relaxing": {"symbols": ["S", "Zr", "Se"], "cell": [[3.6751, 0.0, 0.0], [-1.83755, 3.18273, 0.0], [0.0, 0.0, 17.151943]], "positions": [[-0.0, 2.12182, 7.0], [0.0, 0.0, 8.450097], [1.83755, 1.06091, 10.151943]]}, "relaxed": {"symbols": ["S", "Zr", "Se"], "cell": [[3.73564, 0.0, 0.0], [-1.86782, 3.235159, 0.0], [0.0, 0.0, 17.006284]], "positions": [[-0.0, 2.156773, 7.0], [-0.0, 0.0, 8.38677], [1.86782, 1.078386, 10.006284]]}}, "alignment": "type II, with electrons in ZrSeS and holes in GeSe, 0.35 eV apart", "barriers_from_first_into_second_eV": {"electron": -1.465, "hole": 1.022}, "stack": {"principal_strains": [[0.0088, -0.0019], [0.0019, -0.0086]], "spacing_A": 3.206, "rigid_binding_meV_per_A2": 17.4, "rise_of_second_sheet_by_the_dipole_eV": 0.235, "before_relaxing": {"symbols": ["Ge", "Se", "Ge", "Se", "Ge", "Se", "Ge", "Se", "Ge", "Se", "Ge", "Se", "Ge", "Se", "Ge", "Se", "Ge", "Se", "Ge", "Se", "Ge", "Se", "Ge", "Se", "Ge", "Se", "Ge", "Se", "Ge", "Se", "Ge", "Se", "Ge", "Se", "Ge", "Se", "Ge", "Se", "Ge", "Se", "Ge", "Se", "Ge", "Se", "S", "Zr", "Se", "S", "Zr", "Se", "S", "Zr", "Se", "S", "Zr", "Se", "S", "Zr", "Se", "S", "Zr", "Se", "S", "Zr", "Se", "S", "Zr", "Se", "S", "Zr", "Se", "S", "Zr", "Se", "S", "Zr", "Se", "S", "Zr", "Se", "S", "Zr", "Se", "S", "Zr", "Se", "S", "Zr", "Se", "S", "Zr", "Se"], "cell": [[9.898149, 0.0, 0.0], [2.910705, 19.405542, 0.0], [0.0, 0.0, 23.351734]], "positions": [[7.403434, 17.533843, 9.58345], [8.289823, 15.102751, 9.462981], [8.806183, 14.887632, 7.0], [11.121623, 15.984821, 7.120468], [11.637983, 15.769703, 9.58345], [2.626223, 13.338611, 9.462981], [3.142583, 13.123492, 7.0], [5.458023, 14.220681, 7.120468], [5.974383, 14.005562, 9.58345], [6.860772, 11.57447, 9.462981], [7.377132, 11.359351, 7.0], [9.692572, 12.456541, 7.120468], [10.208932, 12.241422, 9.58345], [11.095321, 9.81033, 9.462981], [1.713532, 9.595211, 7.0], [4.028973, 10.692401, 7.120468], [4.545332, 10.477282, 9.58345], [5.431721, 8.04619, 9.462981], [5.948081, 7.831071, 7.0], [8.263522, 8.92826, 7.120468], [8.779881, 8.713142, 9.58345], [9.66627, 6.28205, 9.462981], [10.18263, 6.066931, 7.0], [2.599922, 7.16412, 7.120468], [3.116281, 6.949002, 9.58345], [4.00267, 4.51791, 9.462981], [4.519031, 4.302791, 7.0], [6.834471, 5.39998, 7.120468], [7.35083, 5.184861, 9.58345], [8.237219, 2.753769, 9.462981], [8.75358, 2.53865, 7.0], [1.170871, 3.63584, 7.120468], [1.687231, 3.420721, 9.58345], [2.573619, 0.989629, 9.462981], [3.08998, 0.77451, 7.0], [5.40542, 1.8717, 7.120468], [5.921779, 1.656581, 9.58345], [9.718873, 18.631031, 9.462981], [10.235234, 18.415912, 7.0], [9.639969, 0.107559, 7.120468], [3.168885, 19.297983, 9.58345], [4.055274, 16.866891, 9.462981], [4.571634, 16.651772, 7.0], [6.887074, 17.748961, 7.120468], [9.564857, 15.128439, 13.34545], [10.280478, 17.14985, 14.73222], [8.157724, 16.745568, 16.351734], [10.256368, 11.489899, 13.34545], [10.97199, 13.51131, 14.73222], [8.849236, 13.107029, 16.351734], [6.03497, 16.341285, 13.34545], [6.750592, 18.362696, 14.73222], [4.627838, 17.958414, 16.351734], [6.726482, 12.702746, 13.34545], [7.442103, 14.724157, 14.73222], [5.319349, 14.319875, 16.351734], [7.417993, 9.064207, 13.34545], [8.133614, 11.085618, 14.73222], [6.010861, 10.681336, 16.351734], [8.109504, 5.425667, 13.34545], [8.825126, 7.447078, 14.73222], [6.702372, 7.042797, 16.351734], [8.801016, 1.787128, 13.34545], [9.516637, 3.808539, 14.73222], [7.393883, 3.404257, 16.351734], [3.196595, 13.915592, 13.34545], [3.912216, 15.937003, 14.73222], [11.687611, 15.532721, 16.351734], [3.888106, 10.277053, 13.34545], [4.603728, 12.298464, 14.73222], [2.480974, 11.894182, 16.351734], [4.579618, 6.638514, 13.34545], [5.295239, 8.659925, 14.73222], [3.172485, 8.255643, 16.351734], [5.271129, 2.999975, 13.34545], [5.986751, 5.021386, 14.73222], [3.863997, 4.617104, 16.351734], [8.873346, 18.766978, 13.34545], [6.678262, 1.382846, 14.73222], [4.555508, 0.978565, 16.351734], [10.94788, 7.85136, 13.34545], [1.765352, 9.872771, 14.73222], [9.540747, 9.468489, 16.351734], [1.741242, 4.212821, 13.34545], [2.456864, 6.234232, 14.73222], [10.232259, 5.82995, 16.351734], [2.432754, 0.574282, 13.34545], [3.148375, 2.595693, 14.73222], [1.025621, 2.191411, 16.351734], [12.403232, 17.554131, 13.34545], [0.31, 0.17, 14.73222], [10.9961, 19.171261, 16.351734]]}, "relaxed": {"symbols": ["Ge", "Se", "Ge", "Se", "Ge", "Se", "Ge", "Se", "Ge", "Se", "Ge", "Se", "Ge", "Se", "Ge", "Se", "Ge", "Se", "Ge", "Se", "Ge", "Se", "Ge", "Se", "Ge", "Se", "Ge", "Se", "Ge", "Se", "Ge", "Se", "Ge", "Se", "Ge", "Se", "Ge", "Se", "Ge", "Se", "Ge", "Se", "Ge", "Se", "S", "Zr", "Se", "S", "Zr", "Se", "S", "Zr", "Se", "S", "Zr", "Se", "S", "Zr", "Se", "S", "Zr", "Se", "S", "Zr", "Se", "S", "Zr", "Se", "S", "Zr", "Se", "S", "Zr", "Se", "S", "Zr", "Se", "S", "Zr", "Se", "S", "Zr", "Se", "S", "Zr", "Se", "S", "Zr", "Se", "S", "Zr", "Se"], "cell": [[9.898149, 0.0, 0.0], [2.910705, 19.405542, 0.0], [0.0, 0.0, 22.858965]], "positions": [[7.413548, 17.533856, 9.631819], [8.283894, 15.11054, 9.504419], [8.798925, 14.881944, 7.041945], [11.114485, 15.990985, 7.179545], [11.650252, 15.756081, 9.644694], [2.62935, 13.329829, 9.476841], [3.137088, 13.112198, 7.015703], [5.450921, 14.228647, 7.174078], [5.973579, 13.990193, 9.642808], [6.876433, 11.566962, 9.502155], [7.370316, 11.349546, 7.037133], [9.682846, 12.463823, 7.145897], [10.205945, 12.235892, 9.618267], [11.108625, 9.822263, 9.514195], [1.710426, 9.589422, 7.045398], [4.024086, 10.697712, 7.136967], [4.549789, 10.470385, 9.60978], [5.438668, 8.057056, 9.516603], [5.941804, 7.834863, 7.045518], [8.259697, 8.934075, 7.15965], [8.786399, 8.702871, 9.628145], [9.667637, 6.276992, 9.525555], [10.177342, 6.065379, 7.056124], [2.59661, 7.172549, 7.172302], [3.112231, 6.951452, 9.642092], [3.997362, 4.527516, 9.535976], [4.514822, 4.299117, 7.064248], [6.821882, 5.415951, 7.149256], [7.334911, 5.182125, 9.624881], [8.233124, 2.773064, 9.502929], [8.751532, 2.535117, 7.038989], [1.164007, 3.649214, 7.139678], [1.677059, 3.409413, 9.608626], [2.589205, 1.000074, 9.459389], [3.093069, 0.76836, 7.0], [5.4072, 1.885674, 7.160601], [5.919197, 1.641468, 9.625873], [9.741827, 18.631508, 9.485623], [10.236802, 18.409763, 7.029124], [9.641316, 0.122496, 7.170387], [3.182439, 19.293845, 9.634947], [4.067529, 16.874042, 9.518815], [4.566493, 16.647125, 7.05567], [6.882794, 17.757766, 7.16305], [9.569814, 15.124003, 12.840218], [10.278812, 17.146172, 14.232394], [8.161533, 16.74781, 15.856182], [10.249092, 11.498634, 12.834601], [10.97379, 13.514034, 14.24729], [8.851028, 13.105968, 15.858338], [6.033611, 16.334112, 12.830728], [6.744885, 18.360603, 14.234457], [4.626932, 17.955624, 15.853392], [6.719264, 12.712356, 12.839705], [7.444433, 14.724457, 14.23558], [5.324349, 14.324506, 15.858965], [7.414976, 9.066624, 12.831845], [8.136049, 11.080692, 14.231577], [6.015636, 10.681227, 15.851077], [8.109999, 5.423592, 12.83518], [8.827231, 7.447267, 14.233299], [6.705237, 7.041942, 15.850015], [8.792353, 1.783388, 12.839143], [9.515809, 3.803949, 14.234133], [7.397962, 3.408245, 15.853566], [3.192409, 13.916047, 12.841384], [3.914074, 15.934394, 14.226709], [11.697004, 15.539725, 15.858699], [3.891289, 10.278473, 12.828542], [4.604684, 12.301923, 14.239474], [2.48402, 11.887591, 15.851861], [4.574868, 6.634508, 12.829029], [5.299412, 8.659318, 14.225676], [3.174185, 8.253882, 15.84558], [5.266462, 2.998136, 12.830074], [5.982981, 5.017755, 14.225994], [3.868135, 4.621778, 15.850953], [8.862814, 18.768536, 12.843377], [6.681312, 1.381146, 14.238119], [4.560036, 0.979076, 15.855891], [10.936718, 7.847769, 12.823837], [1.770774, 9.868021, 14.21159], [9.551398, 9.470339, 15.848925], [1.73522, 4.207266, 12.829151], [2.455242, 6.233396, 14.222695], [10.238727, 5.831626, 15.851418], [2.429021, 0.569851, 12.842954], [3.152547, 2.596208, 14.232948], [1.03261, 2.191032, 15.852097], [12.390444, 17.550932, 12.829045], [0.308722, 0.169798, 14.226393], [11.002395, 19.169288, 15.856484]]}}, "notes_on_the_results": {"warnings": ["Whatever its alignment is said to be, the junction has next to no gap, by HSE06's or r²SCAN's edges or at the k-points of the strained stack. Electrons can then cross between the sheets, which the stack's coarse k-mesh counts badly, so the dipole, the barriers and the type of alignment are unreliable."]}, "run_times": ["r²SCAN+rVV10 relaxation of a free sheet in VASP, on 8×8 k-points (4 atoms): 1,366 s on 16 vCPUs (AMD EPYC).", "r²SCAN and HSE06 bands of a free sheet in VASP, on 12×10 k-points (4 atoms): 320 s on 16 vCPUs (AMD EPYC).", "r²SCAN bands of a free sheet with spin–orbit coupling in VASP, on 36×30 k-points (4 atoms): 1,749 s on 16 vCPUs (AMD EPYC).", "r²SCAN+rVV10 relaxation of a free sheet in VASP, on 9×9 k-points (3 atoms): 398 s on 16 vCPUs (AMD EPYC).", "r²SCAN and HSE06 bands of a free sheet in VASP, on 12×12 k-points (3 atoms): 125 s on 16 vCPUs (Intel Xeon).", "r²SCAN bands of a free sheet with spin–orbit coupling in VASP, on 24×24 k-points (3 atoms): 272 s on 16 vCPUs (AMD EPYC).", "r²SCAN+rVV10 search for the stack's spacing in VASP, on 3×2 k-points (92 atoms): 8,403 s on 60 vCPUs (AMD EPYC).", "r²SCAN+rVV10 relaxation of the stack in VASP, on 3×2 k-points, 2 runs (92 atoms): 2,129 to 3,534 s each on 60 vCPUs (AMD EPYC, Intel Xeon).", "r²SCAN+rVV10 energy and dipole of the stack in VASP, on 3×2 k-points (92 atoms): 1,486 s on 60 vCPUs (Intel Xeon).", "r²SCAN+rVV10 energy and dipole of the stack's lower sheet in VASP, on 3×2 k-points (44 atoms): 772 s on 60 vCPUs (Intel Xeon).", "r²SCAN+rVV10 energy and dipole of the stack's upper sheet in VASP, on 3×2 k-points (48 atoms): 1,065 s on 60 vCPUs (Intel Xeon)."]}